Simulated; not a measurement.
{"formula": "Pb2(BO3)Br", "space_group": "P321", "property": "Bader charges", "method": {"name": "r²SCAN, with Bader's analysis of the density", "program": "our DFT code", "known_error": "In our tests on over 100 crystals, our DFT code's and VASP's mean charges of an element differed by 0.01 e in the median, and by about 0.3 e at most, in perchlorates, where our DFT code's match a calculation with all the electrons."}, "notes": ["A Bader charge is not an oxidation state: in a salt it's usually smaller, and in an alloy it also counts how the atoms share the space.", "Our own script averages the atoms' charges, and gives any maximum of the density on a bond between two like atoms of a non-metal or metalloid to those atoms.", "The values leave out spin–orbit coupling.", "The remaining notes are on the crystal's structure and ground state.", "The gap in r²SCAN is typically 20 to 30% too narrow, by our tests.", "With spin–orbit coupling a gap in r²SCAN is usually too narrow, so it needn't be nearer the real one than the gap without."], "structure": {"cell": {"a": 4.99, "c": 6.79}, "sites": [["Pb", "2d", "1/3", "2/3", 0.21], ["B", "1a", 0, 0, 0], ["O", "3e", 0.7238, 0, 0], ["Br", "1b", 0, 0, 0.5]], "relaxed_in": "r²SCAN", "starting_structure": "a calculated one from the Open Quantum Materials Database"}, "values": {"mean_charges_e": {"Pb": 1.4, "B": 2.41, "O": -1.49, "Br": -0.74}, "mean_basin_volumes_Å3": {"Pb": 27.0, "B": 1.5, "O": 15.7, "Br": 40.8}}, "ground_state": {"method": "r²SCAN", "program": "our DFT code", "energy_above_hull_meV_per_atom": 0, "magnetic_order": "none"}, "run_times": {"this_property": ["Our DFT code, r²SCAN single point with Bader charges (7 atoms, 288 k-points): 9 s on 4 vCPUs (AMD EPYC)."]}}